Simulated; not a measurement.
{"formula": "Ca2Mg5Zn4", "space_group": "Immm", "property": "electric field gradients and quadrupole couplings", "method": {"name": "r²SCAN", "program": "dft", "known_error": "In our tests on 74 crystals, 83 quadrupole couplings of various elements lay typically 10% from the measured ones, and within 25% four times in five, though small ones can be far off."}, "notes": ["The gradients are for atoms at rest. Vzz is the tensor's principal value of largest size. A coupling is the size of eQVzz/h, for the isotope's tabulated quadrupole moment Q (Stone, IAEA, INDC(NDS)-0833, 2021). A site's number counts its element's sites in the structure's order."], "caution": "Some of these results are doubtful; see the notes after them.", "values": {"sites": {"Ca": {"Vzz_1e21_V_per_m2": 0.97, "asymmetry": 0.94, "isotope": "43Ca", "quadrupole_coupling_size_MHz": 0.952, "highest_NQR_line_MHz": 0.184}, "Mg1": {"Vzz_1e21_V_per_m2": -1.55, "asymmetry": 0.73, "isotope": "25Mg", "quadrupole_coupling_size_MHz": 7.48, "highest_NQR_line_MHz": 2.07}, "Mg2": {"Vzz_1e21_V_per_m2": 1.07, "asymmetry": 0.06, "isotope": "25Mg", "quadrupole_coupling_size_MHz": 5.15, "highest_NQR_line_MHz": 1.54}, "Zn": {"Vzz_1e21_V_per_m2": -2.59, "asymmetry": 0.82, "Vzz_axis": "towards a neighbouring Mg", "isotope": "67Zn", "quadrupole_coupling_size_MHz": 7.64, "highest_NQR_line_MHz": 2.08}}}, "structure": {"cell": {"a": 5.853, "b": 8.694, "c": 9.452}, "sites": [["Ca", "4i", 0, 0, 0.2091], ["Mg", "2b", 0, 0.5, 0.5], ["Mg", "8n", 0.2495, 0.3087, 0], ["Zn", "8l", 0, 0.3461, 0.2541]], "relaxed_in": "r²SCAN", "starting_structure": "a calculated one from the Alexandria database"}, "ground_state": {"method": "r²SCAN", "program": "dft", "energy_above_hull_meV_per_atom": 58, "magnetic_order": "none"}, "notes_on_the_results": {"notes": ["At Ca, Mg1 and Mg2, a coarser mesh of k-points may change the gradient by up to a quarter, or by 0.04 × 10²¹ V/m² where it is small.", "Where the asymmetry is near 1, Vzz's sign and axis say little."]}, "run_times": {"this_property": ["r²SCAN single point with electric field gradients (11 atoms, 768 k-points): 9 s on 16 vCPUs (AMD EPYC).", "r²SCAN single point with electric field gradients (11 atoms, 360 k-points): 51 s on 4 vCPUs (Intel Xeon).", "Together these used 5.8 vCPU-minutes."]}}